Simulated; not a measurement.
{"formula": "SnS", "space_group": "Pnma", "property": "the electronic and static permittivities, Born charges and optical vibrations at Γ", "method": {"name": "the dielectric response, starting from the crystal as relaxed in r²SCANh", "program": "our DFT code", "run_in": "r²SCANh", "by_quantity": ["birefringence: r²SCANh, of the electrons alone, at long wavelengths; in size", "refractive index: r²SCANh, of the electrons alone, at long wavelengths"], "in_general": "Perturbation theory gives the electronic permittivity and, except in most magnets, the Born charges. Where it can't take the ground state's functional, another stands in. Harmonic vibrations give the ions' part. Against measurements, r²SCAN's electronic permittivity was typically 5% off (HSE06's 2%), at worst 31% high or 66% low, and the top frequency 3%. Across 120 crystals, r²SCAN's static permittivity was typically 4% off below 20, and 21% above. Our DFT code gives the electrons' response and force constants. A repeat uses VASP. Our own scripts take slopes where runs give only forces or Berry phases, impose symmetry and sum rules, find the modes, and apply Gonze and Lee's formulas.", "caveats": ["Our DFT code calculated the response to a field and the vibrations at Γ by perturbation theory in r²SCANh, for the relaxed crystal. The force constants come from a coarser k-mesh than usual, and are corrected by the change that r²SCAN shows between the two. The field's k-mesh was a little too coarse. So the response is corrected by two thirds of the change that r²SCAN shows from that mesh to a converged one, since HSE06's electronic permittivity changed by about that share in our tests."]}, "values": {"electronic_permittivity": 10.29, "static_permittivity": 21.7, "refractive_index": 3.208, "birefringence": 0.215, "lowest_optical_vibration_at_Γ_in_cm⁻¹": 39, "highest_vibration_at_Γ_without_the_longitudinal_shift_in_cm⁻¹": 302, "highest_vibration_at_Γ_with_the_longitudinal_shift_in_cm⁻¹": 302}, "structure": {"cell": {"a": 11.385, "b": 3.954, "c": 4.536}, "sites": [["Sn", "4c", 0.1222, 0.25, 0.1326], ["S", "4c", 0.3474, 0.25, 0.0094]], "relaxed_in": "r²SCANh", "starting_structure": "a measured one from the Crystallography Open Database"}, "notes_on_the_results": {"notes": ["Our DFT code calculated the response to a field and the vibrations at Γ by perturbation theory in r²SCANh, for the relaxed crystal. The force constants come from a coarser k-mesh than usual, and are corrected by the change that r²SCAN shows between the two. The field's k-mesh was a little too coarse. So the response is corrected by two thirds of the change that r²SCAN shows from that mesh to a converged one, since HSE06's electronic permittivity changed by about that share in our tests. Uncorrected, its mean is 10.05.", "Electronic permittivity ε∞, with the ions held: 10.28 along a, 10.99 along b and 9.61 along c, with a mean of 10.29. Well below the gap and above the vibrations, the mean gives a refractive index of 3.208, and the birefringence is 0.215. Light that passes straight through the layers has indices of 3.100 and 3.315, which differ by 0.215.", "Born charges in e, as means over directions: Sn +3.23 (principal values +2.78, +3.37 and +3.53), S −3.23 (principal values −3.91, −3.53 and −2.25).", "Static permittivity, with the ions free and the cell held: 19.7 along a, 26.4 along b and 19.0 along c, with a mean of 21.7. For a field straight across the layers it is 19.7. Of the 11.4 that the ions add to the mean, 5.14 comes from the vibration at 175 cm⁻¹ (kinetic energy 79% S and 21% Sn), 2.54 from that at 209 cm⁻¹ (80% S and 20% Sn) and 1.30 from that at 234 cm⁻¹ (91% S). The lowest vibration that adds 0.1 or more is at 95 cm⁻¹ (83% Sn and 17% S), and adds 0.95. The polar vibrations' mean frequency, weighted by what each adds and taken over inverse squares, is 172 cm⁻¹.", "Optical vibrations at Γ, without the longitudinal shift, run from 39 to 302 cm⁻¹, and number 21. The lowest one's kinetic energy is 83% Sn and 17% S, and the highest one's 82% S and 18% Sn. With the field that a long polar wave brings, the polar vibrations reach 298 cm⁻¹ at most, so the highest frequency is still the 302 of one that isn't polar."]}, "run_times": {"this_calculation": ["Our DFT code, r²SCANh DFPT Γ-point phonons with their ground state (8 atoms, 36 k-points): 12 min on 16 vCPUs (Intel Xeon).", "Our DFT code, r²SCAN DFPT Γ-point phonons with their ground state, 2 runs (8 atoms): 59 s (36 k-points) and 99 s (72 k-points) on 16 vCPUs (Intel Xeon).", "Our DFT code, r²SCANh single point (8 atoms, 24 k-points): 37 s on 16 vCPUs (Intel Xeon).", "Our DFT code, r²SCANh DFPT permittivity and Born charges with their ground state (8 atoms, 24 k-points): 2.5 min on 16 vCPUs (AMD EPYC).", "Our DFT code, r²SCANh DFPT permittivity and Born charges with their ground state (8 atoms, 108 k-points): 8.4 min on 32 vCPUs (Intel Xeon).", "Our DFT code, r²SCAN DFPT permittivity and Born charges with their ground state (8 atoms, 24 k-points): 96 s on 4 vCPUs (Intel Xeon).", "Our DFT code, r²SCAN DFPT permittivity and Born charges with their ground state, 2 runs (8 atoms): 1.7 min (108 k-points) and 2.6 min (72 k-points, 768-point k-mesh for the field's response in a reduced basis) on 16 vCPUs.", "Together these used 10 vCPU-hours."]}}